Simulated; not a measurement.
{"formula": "TiPdGe", "space_group": "P-62m", "property": "band gap", "method": {"name": "HSE06, without phonons or spin–orbit coupling", "program": "dft", "known_error": "In our tests HSE06 closed several narrow gaps, of up to 0.3 eV, and an optical one of 0.75 eV. A zero can also be false where the real crystal has a lower symmetry."}, "notes": ["The remaining notes are on the crystal's structure and ground state.", "A real form can lie above another if it is made at high pressure or temperature. DFT can also misrank two forms, as r²SCAN puts rutile above anatase, and hcp Co above bcc."], "caution": "The crystal's structure or ground state is in some doubt; see the notes after the results.", "values": {"band_gap_eV": 0.0}, "structure": {"cell": {"a": 6.594, "c": 3.715}, "sites": [["Ti", "3f", 0.4118, 0, 0], ["Pd", "3g", 0.7404, 0, 0.5], ["Ge", "1a", 0, 0, 0], ["Ge", "2d", "1/3", "2/3", 0.5]], "relaxed_in": "r²SCAN", "starting_structure": "a measured one from the Crystallography Open Database"}, "ground_state": {"method": "r²SCAN", "program": "dft", "energy_above_hull_meV_per_atom": 30, "band_gap_eV": 0.0, "magnetic_order": "none"}, "notes_on_the_results": {"notes": ["The remaining notes are on the crystal's structure and ground state.", "The crystal lies 30 meV per atom above another structure of this formula, one from the Materials Project in space group Pnma."]}, "run_times": {"this_property": ["HSE06 single point with band energies (9 atoms, 112 k-points, bands at 5 k-points): 69 s on 16 vCPUs (AMD EPYC)."]}}